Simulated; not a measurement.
{"formula": "Ni4CuSb", "space_group": "C2/m", "property": "Bader charges", "method": {"name": "r²SCAN, with Bader's analysis of the density", "program": "our DFT code", "known_error": "In our tests on over 100 crystals, our DFT code's and VASP's mean charges of an element differed by 0.01 e in the median, and by about 0.3 e at most, in perchlorates, where our DFT code's match a calculation with all the electrons."}, "notes": ["A Bader charge is not an oxidation state: in a salt it's usually smaller, and in an alloy it also counts how the atoms share the space.", "Our own script averages the atoms' charges, and gives any maximum of the density on a bond between two like atoms of a non-metal or metalloid to those atoms.", "Electrons between the atoms, as in an electride, count as an atom's unless the density has a maximum there.", "The values leave out spin–orbit coupling."], "structure": {"cell": {"a": 8.072, "b": 3.616, "c": 5.23, "beta": 108.79}, "sites": [["Ni", "4i", 0.3294, 0, 0.1554], ["Ni", "4i", 0.3346, 0, 0.6787], ["Cu", "2a", 0, 0, 0], ["Sb", "2c", 0, 0, 0.5]], "relaxed_in": "r²SCAN", "starting_structure": "a calculated one from the Alexandria database"}, "values": {"mean_charges_e": {"Ni": -0.08, "Cu": 0.02, "Sb": 0.3}, "mean_basin_volumes_Å3": {"Ni": 11.3, "Cu": 11.0, "Sb": 16.2}}, "ground_state": {"method": "r²SCAN", "program": "our DFT code", "energy_above_hull_meV_per_atom": 81, "magnetic_order": "none"}, "run_times": {"this_property": ["Our DFT code, r²SCAN single point with Bader charges (6 atoms, 1,280 k-points): 44 s on 4 vCPUs (AMD EPYC)."]}}